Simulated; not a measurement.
{"formula": "MgCdMnCl6", "space_group": "P4_2nm", "property": "electric field gradients and quadrupole couplings", "method": {"name": "r²SCAN+U (U = 1.7 eV on Mn)", "program": "dft", "known_error": "In our tests on 74 crystals, none a known magnet or with a U, 83 quadrupole couplings lay typically 10% from the measured ones, but small ones can be far off, and in four salts with nearly degenerate d orbitals Fe's Mössbauer splittings were mostly 1.6 to 3 times too large."}, "notes": ["The gradients are for atoms at rest. Vzz is the tensor's principal value of largest size. A coupling is the size of eQVzz/h, for the isotope's tabulated quadrupole moment Q (Stone, IAEA, INDC(NDS)-0833, 2021). A site's number counts its element's sites in the structure's order.", "The gradients are those of the magnetic state, whose order, uneven filling of the orbitals or slight distortion can give a site a gradient or an asymmetry that the structure's symmetry forbids. Where it makes a site's atoms differ, the largest is given. An NQR line leaves out the hyperfine field of that order, which would split it.", "The remaining notes are on the crystal's structure and ground state.", "In our tests on five chlorides and bromides, the gap in r²SCAN with a U was up to 1.5 eV too narrow.", "r²SCAN+U can choose the wrong magnetic order, or give one to a crystal that really has none."], "structure": {"cell": {"a": 6.07, "c": 11.439}, "sites": [["Mg", "2a", 0, 0, 0], ["Cd", "2a", 0, 0, 0.3331], ["Mn", "2a", 0, 0, 0.6662], ["Cl", "4c", 0.1904, 0.1904, 0.8351], ["Cl", "4c", 0.1987, 0.1987, 0.1598], ["Cl", "4c", 0.202, 0.202, 0.5045]], "relaxed_in": "r²SCAN+U (U = 1.7 eV on Mn)", "starting_structure": "a calculated one from the Alexandria database"}, "values": {"sites": {"Mg": {"Vzz_1e21_V_per_m2": 0.56, "asymmetry": 0.61, "isotope": "25Mg", "quadrupole_coupling_size_MHz": 2.68, "highest_NQR_line_MHz": 0.755}, "Cd": {"Vzz_1e21_V_per_m2": -2.43, "asymmetry": 0.79}, "Mn": {"Vzz_1e21_V_per_m2": 1.38, "asymmetry": 0.76, "isotope": "55Mn", "quadrupole_coupling_size_MHz": 11.0, "highest_NQR_line_MHz": 3.03}, "Cl1": {"Vzz_1e21_V_per_m2": -9.58, "asymmetry": 0.46, "Vzz_axis": "at right angles to c", "isotope": "35Cl", "quadrupole_coupling_size_MHz": 18.9, "highest_NQR_line_MHz": 9.79}, "Cl2": {"Vzz_1e21_V_per_m2": -10.2, "asymmetry": 0.41, "Vzz_axis": "at right angles to c", "isotope": "35Cl", "quadrupole_coupling_size_MHz": 20.2, "highest_NQR_line_MHz": 10.4}, "Cl3": {"Vzz_1e21_V_per_m2": -10.4, "asymmetry": 0.3, "Vzz_axis": "at right angles to c", "isotope": "35Cl", "quadrupole_coupling_size_MHz": 20.5, "highest_NQR_line_MHz": 10.4}}}, "ground_state": {"method": "r²SCAN+U", "program": "dft", "energy_above_hull_meV_per_atom": 26, "magnetic_order": "antiferromagnetic"}, "notes_on_the_results": {"notes": ["By Löwdin's projections, Cl1's p orbital along the axis of Vzz holds 1.98 electrons, and the two across it 1.87 each on average; Cl2's p orbital along the axis of Vzz holds 1.98 electrons, and the two across it 1.87 each on average; Cl3's p orbital along the axis of Vzz holds 1.98 electrons, and the two across it 1.86 each on average. These counts move charge from anions to cations, so they compare only between sites with like neighbours, and to about 0.03 electron. In our tests an imbalance of under 0.2 electron followed the gradient poorly."]}, "run_times": {"this_property": ["r²SCAN+U single point with electric field gradients (36 atoms, 64 k-points, spin-polarised): 1.7 min on 16 vCPUs (Intel Xeon).", "r²SCAN+U single point (36 atoms, 64 k-points, spin-polarised): 2.6 min on 16 vCPUs (Intel Xeon).", "Together these used 70 vCPU-minutes."]}}